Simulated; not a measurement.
{"formula": "CoC10O4N4H10", "space_group": "P2_1/c", "property": "a calculation that gave no result", "of": {"calculation": "a calculation of field gradients", "settings": {"element": "Co", "spin_orbit": false}}, "method": {"name": "a calculation of field gradients, for the crystal as relaxed in r²SCAN+rVV10", "program": "dft"}, "notes": ["The remaining notes are on the crystal's structure and ground state.", "Without a U, the gap in r²SCAN+rVV10 of a compound with moments on an open d shell can be several times too narrow.", "r²SCAN+rVV10 can choose the wrong magnetic order, or give one to a crystal that really has none."], "caution": "The crystal's structure or ground state is in some doubt; see the notes after the results.", "structure": {"cell": {"a": 8.166, "b": 4.998, "c": 14.157, "beta": 122.14}, "sites": [["Co", "2a", 0, 0, 0], ["C", "4e", 0.0749, 0.0131, 0.6481], ["C", "4e", 0.2067, 0.1508, 0.7606], ["C", "4e", 0.388, 0.2331, 0.556], ["C", "4e", 0.4183, 0.7144, 0.3901], ["C", "4e", 0.4369, 0.6, 0.6476], ["O", "4e", 0.046, 0.6641, 0.9289], ["O", "4e", 0.0868, 0.7359, 0.1421], ["N", "4e", 0.2984, 0.0687, 0.0799], ["N", "4e", 0.3899, 0.0188, 0.8324], ["H", "4e", 0.1269, 0.1562, 0.803], ["H", "4e", 0.2328, 0.1442, 0.246], ["H", "4e", 0.2995, 0.688, 0.8885], ["H", "4e", 0.3051, 0.0672, 0.504], ["H", "4e", 0.4179, 0.7801, 0.6824]], "relaxed_in": "r²SCAN+rVV10", "starting_structure": "a measured one from the Crystallography Open Database"}, "ground_state": {"method": "r²SCAN+rVV10", "program": "dft", "energy_above_hull_meV_per_atom": 186, "magnetic_order": "ferromagnetic", "kind_of_order_is_decided_in_this_method": false}, "notes_on_the_results": {"notes": ["The electrons settled in another state when they were calculated again.", "The remaining notes are on the crystal's structure and ground state.", "Its volume ends 5% smaller than in the measured structure from which it began. The calculation leaves out thermal and zero-point expansion.", "The magnetic order is undecided, since the lowest states are too close to rank with confidence."]}, "run_times": {"this_calculation": ["r²SCAN+rVV10 single point with electric field gradients, 2 runs (58 atoms, 96 k-points, spin-polarised): 1.9 to 2.2 min each on 16 vCPUs (AMD EPYC)."]}}